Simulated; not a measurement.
{"formula": "Ni3Ir", "space_group": "Cmmm", "property": "magnetic ground state among collinear orders", "method": {"name": "r²SCAN", "program": "dft", "known_error": "On metals of V to Ni other than oxides and halides in our tests, it told rightly whether a magnet has a net moment or is an antiferromagnet in 82 of 96, made strong magnets' net moments 14% too large on average, and gave moments to 13 of 22 that have no magnetic order. Its competing phases and elements may have used any of our builds. Put on one zero, their energies agreed within 0.13 meV per atom in nine of ten, but about one magnetic run in fifty ended in another state."}, "notes": ["The moments are spins alone, and a site's is that within a sphere whose radius is about 0.4 of its atom's shortest bond.", "A label such as Ni1 counts that element's sites, in the structure's order.", "The values with spin–orbit coupling rest on a further run, with no atom moved and the spins started along c. All the others leave it out.", "Moments that are too large can reverse the polarisation's sign, as they do in iron.", "In our tests r²SCAN made most magnetic metals' net moments too large, a few by over half. A weak moment can be several times too large, and even a large one may not be real."], "caution": "Some of these results are doubtful; see the notes after them.", "structure": {"cell": {"a": 5.099, "b": 7.168, "c": 2.56}, "sites": [["Ni", "2a", 0, 0, 0], ["Ni", "4f", 0.25, 0.25, 0.5], ["Ir", "2b", 0.5, 0, 0]], "relaxed_in": "r²SCAN", "starting_structure": "a calculated one from the Alexandria database"}, "values": {"magnetic_order": "ferromagnetic", "kind_of_order_is_decided_in_this_method": true, "net_moment_μB_per_formula_unit": 2.52, "magnetisation_T": 0.63, "site_moments_μB": {"Ni1": 0.94, "Ni2": 0.67, "Ir": 0.42}, "spin_polarisation_at_fermi_level_percent": -50, "with_spin_orbit": {"sizes_of_spin_moments_μB": {"Ni": {"from": 0.65, "to": 0.93}, "Ir": 0.36}, "net_spin_moment_μB_per_formula_unit": 2.42}, "without_it_on_the_same_k_points": {"sizes_of_spin_moments_μB": {"Ni": {"from": 0.66, "to": 0.94}, "Ir": 0.41}, "net_spin_moment_μB_per_formula_unit": 2.49}, "list_of_orders": [{"order": "parallel spins", "energy_meV_per_magnetic_atom": 0}, {"order": "spins opposed in none of the Ni1–Ni2 pairs at 2.54 Å, none of the Ni1–Ni1 pairs at 2.56 Å and half at 4.40 Å (0.4 to 0.9 μB on only 2/3 of the Ni and no moment on Ir)", "energy_meV_per_magnetic_atom": 45}, {"order": "spins opposed in all of the Ni1–Ni1 pairs at 2.56 Å and all at 4.40 Å (0.8 μB on only 1/3 of the Ni and 0.1 μB on Ir)", "energy_meV_per_magnetic_atom": 65}]}, "ground_state": {"method": "r²SCAN", "program": "dft", "energy_above_hull_meV_per_atom": 25}, "notes_on_the_results": {"notes": ["By their coarse meshes of k-points, the list's energies can be several meV off.", "The polarisation is averaged over about 0.1 eV, and is negative since it favours the minority spin.", "Another structure of this formula, one from Alexandria in space group Pnma, lies 10 meV per atom below the crystal.", "This is the lowest state found from 19 collinear starts. The list's distances and energies, per Ni, are from rougher runs with fewer k-points, on the structure relaxed from parallel spins. With the two compared states relaxed and with the full k-points, the best other state lies 43 meV per Ni higher. The list leaves out further states, from +70 up."]}}